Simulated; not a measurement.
{"formula": "Ba2Sb3", "space_group": "P2_1/c", "property": "surface energy and band edges", "of": {"face": "(0 0 1)", "terminations": ["Sb, with Sb at 0.14 Å and 2 Ba at 1.15 Å beneath it as cut", "2 Sb, with 2 Sb at 0.13 Å and Ba at 1.27 Å beneath it as cut"]}, "method": {"name": "r²SCAN+rVV10 on a slab", "program": "dft"}, "notes": ["The slab's two sides differ, so its energy and stress are their means, and any pair of numbers is in the order of the terminations.", "The slab is bare and stoichiometric. A learned potential (PET-OMat) chose its cut and starting positions, from which r²SCAN+rVV10 relaxed it, with its middle held.", "The values leave out spin–orbit coupling.", "The remaining notes are on the crystal's structure and ground state.", "Without spin–orbit coupling, a narrow gap in r²SCAN+rVV10 of a compound of Sb, Te, Hg or Tl can be too wide as well as too narrow."], "caution": "Some of these results are doubtful; see the notes after them.", "values": {"mean_surface_energy_J_per_m2": null, "ionisation_energy_eV": null, "electron_affinity_eV": null}, "structure": {"cell": {"a": 6.969, "b": 13.516, "c": 15.881, "beta": 90.25}, "sites": [["Ba", "4e", 0.024, 0.2273, 0.2387], ["Ba", "4e", 0.2478, 0.6229, 0.0077], ["Ba", "4e", 0.2514, 0.126, 0.9922], ["Ba", "4e", 0.4731, 0.5246, 0.2446], ["Sb", "4e", 0.0007, 0.0205, 0.6683], ["Sb", "4e", 0.1024, 0.5484, 0.6581], ["Sb", "4e", 0.2416, 0.1162, 0.4197], ["Sb", "4e", 0.2599, 0.6336, 0.4287], ["Sb", "4e", 0.411, 0.7056, 0.6652], ["Sb", "4e", 0.4935, 0.2295, 0.6593]], "relaxed_in": "r²SCAN+rVV10", "starting_structure": "a calculated one from the Materials Project", "slab": {"atoms": 80, "thickness_A": 31.8, "surface_cell": {"a": 6.97, "b": 13.52, "gamma": 90.0}}}, "ground_state": {"method": "r²SCAN+rVV10", "program": "dft", "energy_above_hull_meV_per_atom": 0, "magnetic_order": "none"}, "notes_on_the_results": {"notes": ["More than 3.5 Å below the face, neighbouring atoms move 0.7 Å against each other as the slab relaxes, so it may no longer be a piece of this crystal. So its figures are unreliable, and none is given as a value.", "The cut breaks 12.7 Ba–Sb (3.51 to 3.70 Å) and 2.1 Sb–Sb (2.86 to 2.89 Å) bonds per nm², besides 2.1 Ba–Ba (4.28 to 4.45 Å) contacts, for the two new faces together."], "on_the_method": {"known_error": "None applies, since it gives no value."}}, "run_times": {"this_property": ["The learned potential PET-OMat, first guess at the structure, which DFT may not use (40 atoms): 9 s on 4 vCPUs (Intel Xeon).", "The learned potential PET-OMat, screening and relaxations of candidate slabs, 4 runs: from 97 s (at most 128 atoms, 1 face) to 7.1 min (at most 128 atoms, 13 faces) on 16 vCPUs (AMD EPYC), summing to 14 min.", "r²SCAN+rVV10 relaxation in a fixed cell, 11 runs (cell with vacuum): from 2.2 min (40 atoms, 8 k-points, 6 steps) to 11 min (80 atoms, 9 k-points, 6 steps) on 16 vCPUs, summing to 53 min.", "r²SCAN+rVV10 relaxation in a fixed cell, 2 runs (40 atoms, 8 k-points, cell with vacuum): 6 s (9 steps) and 6 s (7 steps) on one H100 GPU.", "r²SCAN+rVV10 relaxation in a fixed cell (160 atoms, 9 k-points, cell with vacuum, 14 steps): 27 min on 32 vCPUs (Intel Xeon).", "r²SCAN+rVV10 single point, 22 runs: from 24 s (40 atoms, 36 k-points) to 20 min (160 atoms, 9 k-points, cell with vacuum) on 16 vCPUs, summing to 85 min.", "r²SCAN+rVV10 single point, 2 runs (160 atoms, 16 k-points, cell with vacuum): 16 to 17 min each on 32 vCPUs (Intel Xeon).", "r²SCAN+rVV10 single point (40 atoms, 10 k-points, cell with vacuum): 3 s on one H100 GPU.", "r²SCAN+rVV10 single point with band energies, 5 runs: from 21 s (40 atoms, 12 k-points, bands at 1 k-point) to 14 min (120 atoms, 6 k-points, bands at 14 k-points, cell with vacuum) on 16 vCPUs (Intel Xeon), summing to 33 min.", "HSE06 single point with band energies (40 atoms, 4 k-points, bands at 6 k-points): 1.9 min on 32 vCPUs (Intel Xeon).", "HSE06 single point, 3 runs (cell with vacuum): from 7.3 min to 8.2 min (both of those: 40 atoms, 6 k-points) on 16 vCPUs (Intel Xeon), summing to 23 min.", "Together these used 88 vCPU-hours and 16 s of an H100.", "These runs were for 7 cuts of its faces together."]}}